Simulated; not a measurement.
{"formula": "Cu2ZnGeSe4", "space_group": "I-42m", "property": "core-level binding energy in X-ray photoemission", "of": {"line": "Se 3d5/2"}, "method": {"name": "HSE06 without the valence electrons' spin–orbit coupling, with a core electron taken out of one atom in a supercell of 64 atoms, and the valence electrons relaxed (ΔSCF)", "program": "dft", "known_error": "In our tests without moments, this calculation in HSE06 put 15 measured lines of elements past Ti too low by 0.4 to 2.8 eV, so only differences between one element's crystals should be set against measurements."}, "notes": ["Counted from the valence band's top, an energy tells as much of that top as of the atom's charge, and a spectrum that is counted from the Fermi level would lie higher.", "The energies are the calculation's own, with no measured line to set their scale. In the supercell, the DFT code's search for a lower state of the electrons was off. Satellites, vibrations and surfaces are left out.", "The remaining notes are on the crystal's structure and ground state.", "Another structure of this formula, one from our own calculations in space group I-4, lies 5 meV per atom below the crystal.", "r²SCAN puts Cu's and Ag's filled d levels too high, so such a compound's gap is typically 0.6 to 1.1 eV too narrow, and can close."], "caution": "Some of these results are doubtful; see the notes after them.", "values": {"binding_energy_from_the_valence_band_top_eV": null, "counted_from": "the valence band's top"}, "structure": {"cell": {"a": 5.58, "c": 11.187}, "sites": [["Cu", "4d", 0, 0.5, 0.25], ["Zn", "2a", 0, 0, 0], ["Ge", "2b", 0, 0, 0.5], ["Se", "8i", 0.2451, 0.2451, 0.3709]], "relaxed_in": "r²SCAN", "starting_structure": "a calculated one from the Materials Project"}, "ground_state": {"method": "r²SCAN", "program": "dft", "energy_above_hull_meV_per_atom": 8, "magnetic_order": "none"}, "notes_on_the_results": {"notes": ["The hole leaves the supercell charged, and the permittivity with which that is corrected for couldn't be calculated. So the energies are too low, by up to about 1.5 eV in a supercell of the usual size, and aren't counted as this crystal's values. The range over the sites needs no such correction.", "These are the figures that aren't counted. Se 53.38 eV. The same calculation in plain r²SCAN gives 54.85 eV. Part of that difference is the core's own, and alike in all of the element's crystals."]}, "run_times": {"this_property": ["HSE06 single point (8 atoms, 72 k-points): 28 s on 16 vCPUs (AMD EPYC).", "HSE06 ΔSCF core-level binding energy from a ground state and a spin-polarised core-hole run (64 atoms, 9 k-points): 1.8 h on 32 vCPUs (Intel Xeon).", "r²SCAN single point (8 atoms, 72 k-points): 10 s on 4 vCPUs (AMD EPYC).", "r²SCAN ΔSCF core-level binding energy from a ground state and a spin-polarised core-hole run (64 atoms, 9 k-points): 3.5 min on 16 vCPUs (AMD EPYC).", "Together these used 57 vCPU-hours."]}}